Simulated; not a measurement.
{"formula": "Ba5As2O2", "space_group": "Ima2", "property": "electric field gradients and quadrupole couplings", "method": {"name": "r²SCAN+rVV10", "program": "dft", "known_error": "In our tests on 74 crystals, 83 quadrupole couplings of various elements lay typically 10% from the measured ones, and within 25% four times in five, though small ones can be far off."}, "notes": ["The gradients are for atoms at rest. Vzz is the tensor's principal value of largest size. A coupling is the size of eQVzz/h, for the isotope's tabulated quadrupole moment Q (Stone, IAEA, INDC(NDS)-0833, 2021). A site's number counts its element's sites in the structure's order.", "The remaining notes are on the crystal's structure and ground state.", "The gap in r²SCAN+rVV10 is typically 20 to 30% too narrow, by our tests."], "caution": "Some of these results are doubtful; see the notes after them.", "structure": {"cell": {"a": 20.949, "b": 7.514, "c": 7.258}, "sites": [["Ba", "4b", 0.25, 0.1224, 0], ["Ba", "8c", 0.0109, 0.2456, 0.1398], ["Ba", "8c", 0.1413, 0.5526, 0.9161], ["As", "8c", 0.1092, 0.5158, 0.3832], ["O", "4a", 0, 0, 0.3949], ["O", "4b", 0.25, 0.0694, 0.3518]], "relaxed_in": "r²SCAN+rVV10", "starting_structure": "a calculated one from the Open Quantum Materials Database"}, "values": {"sites": {"Ba1": {"Vzz_1e21_V_per_m2": 12.0, "asymmetry": 0.85, "isotope": "137Ba", "quadrupole_coupling_size_MHz": 68.6, "highest_NQR_line_MHz": 38.2}, "Ba2": {"Vzz_1e21_V_per_m2": -17.3, "asymmetry": 0.09, "isotope": "137Ba", "quadrupole_coupling_size_MHz": 98.9, "highest_NQR_line_MHz": 49.5}, "Ba3": {"Vzz_1e21_V_per_m2": -16.2, "asymmetry": 0.33, "isotope": "137Ba", "quadrupole_coupling_size_MHz": 92.2, "highest_NQR_line_MHz": 46.9}, "As": {"Vzz_1e21_V_per_m2": -2.89, "asymmetry": 0.62, "Vzz_axis": "at 26° to its shortest bond (to Ba)", "isotope": "75As", "quadrupole_coupling_size_MHz": 21.7, "highest_NQR_line_MHz": 11.5}, "O1": {"Vzz_1e21_V_per_m2": 4.18, "asymmetry": 0.04, "isotope": "17O", "quadrupole_coupling_size_MHz": 2.58, "highest_NQR_line_MHz": 0.775}, "O2": {"Vzz_1e21_V_per_m2": -1.13, "asymmetry": 0.53, "isotope": "17O", "quadrupole_coupling_size_MHz": 0.7, "highest_NQR_line_MHz": 0.2}}}, "ground_state": {"method": "r²SCAN+rVV10", "program": "dft", "energy_above_hull_meV_per_atom": 21, "magnetic_order": "none"}, "notes_on_the_results": {"notes": ["By Löwdin's projections, As's p orbital along the axis of Vzz holds 1.35 electrons, and the two across it 1.34 each on average. These counts move charge from anions to cations, so they compare only between sites with like neighbours, and to about 0.03 electron. In our tests an imbalance of under 0.2 electron followed the gradient poorly.", "Where the asymmetry is near 1, Vzz's sign and axis say little."]}, "run_times": {"this_property": ["r²SCAN+rVV10 single point with electric field gradients (18 atoms, 75 k-points): 23 s on 16 vCPUs (AMD EPYC).", "r²SCAN+rVV10 single point (18 atoms, 75 k-points): 38 s on 16 vCPUs (AMD EPYC).", "Together these used 16 vCPU-minutes."]}}